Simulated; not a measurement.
{"formula": "SrVAsO6", "space_group": "P-31c", "property": "spin–orbit splittings at the band edges", "method": {"name": "r²SCAN with spin–orbit coupling", "program": "dft", "known_error": "In our tests on 11 semiconductors with no atom heavier than tellurium, r²SCAN's split-off energies were typically 5% under the measured ones (in Carrier and Wei, arXiv:cond-mat/0403409), while its gaps are usually too narrow, and its spin splittings have had only one test against measurement (Sakano et al., arXiv:1205.3005)."}, "notes": ["The bands, and so the gap, were made self-consistent with spin–orbit coupling, with no atom moved.", "The crystal has an inversion, which with time reversal keeps every level twofold, so no band's spins are split.", "Coordinates of k are in the reciprocal axes of the conventional cell.", "The remaining notes are on the crystal's structure and ground state.", "The gap in r²SCAN is typically 20 to 30% too narrow, by our tests."], "structure": {"cell": {"a": 4.949, "c": 10.742}, "sites": [["Sr", "2b", 0, 0, 0], ["V", "2c", "1/3", "2/3", 0.25], ["As", "2d", "2/3", "1/3", 0.25], ["O", "12i", 0.0063, 0.3917, 0.653]], "relaxed_in": "r²SCAN", "starting_structure": "a calculated one from the Alexandria database"}, "values": {"r²SCAN_gap_without_the_coupling_eV": 1.99, "r²SCAN_gap_with_the_coupling_eV": 1.99, "valence_top_at": "near k = (0.42, 0, 0)", "conduction_bottom_at": "Γ", "valence_spin_splitting_meV": 0, "valence_spin_splitting_coefficient_α_eV_Å": 0, "conduction_spin_splitting_meV": 0, "conduction_spin_splitting_coefficient_α_eV_Å": 0}, "ground_state": {"method": "r²SCAN", "program": "dft", "energy_above_hull_meV_per_atom": 58, "magnetic_order": "none"}, "notes_on_the_results": {"notes": ["Without the coupling, neither edge is a threefold level that lies clear of the other bands, so no split-off energy is given."]}, "run_times": {"this_property": ["r²SCAN+SOC single point with band energies (18 atoms, 48 k-points, with a search for the band edges over many further k-points): 12 s on 16 vCPUs (AMD EPYC)."]}}